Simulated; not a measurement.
{"formula": "Cu2Ga2Se3S", "space_group": "C2", "property": "point defect", "of": {"defect": "S vacancy"}, "method": {"name": "DD-RSH-CAM supercell at one k-point, with the atoms held where r²SCAN left them after a search in PBEsol, and corrected for its size", "program": "VASP 6.6.1, with our DFT code for the band gap and the permittivities, and pydefect 0.10.1 for the correction", "known_error": "Seven anion vacancies' levels were 0.2 eV from measured ones on average."}, "notes": ["Charges from +2 to −2 were calculated, in a supercell of 48 atoms whose images lie 10.3 Å apart. There, at one mean-value k-point, away from Γ, VASP relaxed twelve defect structures with PBEsol, and then, with r²SCAN, the best at each charge that the defect held. A relaxation stops, often at its first step in the second functional, once it is predicted to gain under 4 meV more in the first or 8 meV in the second, and that gain is counted. One that runs out of steps may have up to 50 meV left. The size correction (after Kumagai and Oba) uses a static permittivity of 11.0 to 11.8 by axis.", "The remaining notes are on the crystal's structure and ground state.", "r²SCAN puts Cu's and Ag's filled d levels too high, so such a compound's gap is typically 0.6 to 1.1 eV too narrow, and can close."], "caution": "Some of these results are doubtful; see the notes after them.", "values": {"host_band_gap_eV": 2.08, "stable_charges": null, "transition_levels": [{"charges": "0/-1", "above_valence_band_eV": null, "below_conduction_band_eV": null}, {"charges": "-1/-2", "above_valence_band_eV": 1.76, "below_conduction_band_eV": 0.32}]}, "structure": {"cell": {"a": 12.236, "b": 5.542, "c": 5.526, "beta": 116.53}, "sites": [["Cu", "4c", 0.1177, 0, 0.8518], ["Ga", "4c", 0.1232, 0.4804, 0.3787], ["Se", "2a", 0, 0.7396, 0], ["Se", "4c", 0.2502, 0.735, 0.7568], ["S", "2b", 0, 0.2409, 0.5]], "relaxed_in": "r²SCAN", "starting_structure": "a calculated one from the Open Quantum Materials Database"}, "ground_state": {"method": "r²SCAN", "program": "our DFT code", "energy_above_hull_meV_per_atom": 4, "magnetic_order": "none"}, "notes_on_the_results": {"notes": ["VASP then ran DD-RSH-CAM on three of the defect's structures and on the perfect cell, with the atoms held. Those are the states that were stable in r²SCAN or might become so, and the hybrid hasn't tested any other charge. The valence-band top is the perfect cell's highest level, moved by r²SCAN's step from its k-point to the true top, and the gap of 2.1 eV is DD-RSH-CAM's by our DFT code. DD-RSH-CAM's share of exact exchange falls from 100% at short range to 11% at long range, which is the inverse of the crystal's electronic permittivity, and is half way between at 0.4 Å. In our tests DD-RSH-CAM gives Cu₂O its measured gap, but makes those of CuCl, CuBr and CuI 0.5 to 0.8 eV too wide.", "The study in r²SCAN has these doubts. At a charge of 0 the search missed a lower structure, that of the next charge, so its energy and levels aren't settled. That charge may be the lowest in mid-gap, so the energy there isn't settled. The hybrid ran only on its structures, so a level beside a charge of 0 isn't settled here either.", "As the Fermi level rises through the gap, the defect's charge seems to go from 0 to −1, then −2. (0/−1) isn't settled, and came out 1.44 eV above the valence-band top and 0.64 eV below the conduction-band bottom. (−1/−2) lies 1.76 eV above the valence-band top and 0.32 eV below the conduction-band bottom. No positive state was found to be stable in the gap.", "Counting from the valence-band top, the study from r²SCAN's energies, in HSE06's gap of 1.5 eV, has (0/−1) at 0.83 eV; (−1/−2) at 1.49 eV. That puts (0/−1) 0.71 eV and (−1/−2) 0.04 eV below HSE06's conduction-band bottom. Not all of that study's levels are settled.", "At a charge of 0, its 2 nearest Cu (at first 2.27 Å away) move about 0.05 Å inwards, and its 2 nearest Ga (at first 2.32 Å away) move about 0.55 Å inwards. At a charge of −1, with one unpaired electron and 54% of the atoms' spin on two Ga and two Se, its 2 nearest Cu (at first 2.27 Å away) move about 0.75 Å inwards, and its 2 nearest Ga (at first 2.32 Å away) move about 0.45 Å inwards. At a charge of −2, its 2 nearest Cu (at first 2.27 Å away) move about 0.8 Å inwards, and its 2 nearest Ga (at first 2.32 Å away) move about 0.45 Å inwards.", "At a charge of −1, DD-RSH-CAM leaves a force of 0.7 eV/Å, net of any in the perfect cell, on an atom, so that state might gain up to some tenths of an eV by relaxing."]}, "run_times": {"this_property": ["Our DFT code, r²SCAN DFPT permittivity and Born charges with their ground state (8 atoms, 245 k-points, further k-points of its own for the field's response): 87 s on 16 vCPUs (AMD EPYC).", "Our DFT code, RPA@r²SCAN dielectric matrix at one q-point with its ground state (8 atoms, 4 k-points, 699 empty bands, 150 eV screening cutoff): 12 s on 16 vCPUs (AMD EPYC).", "Our DFT code, DD-RSH-CAM single point (8 atoms, 5×5×5 k-mesh): 1.8 min on 16 vCPUs (AMD EPYC).", "Our DFT code, r²SCAN single point (8 atoms, 60 k-points): 14 s on 4 vCPUs (AMD EPYC).", "Our DFT code, HSE06 single point (8 atoms, 5×5×5 k-mesh): 1.7 min on 16 vCPUs (AMD EPYC).", "Our DFT code, r²SCAN single point with band energies (8 atoms, 135 k-points, bands at 4 k-points): 16 s on 4 vCPUs (AMD EPYC).", "Our DFT code, r²SCAN DFPT Γ-point phonons, permittivity and Born charges with their ground state (8 atoms, 245 k-points, further k-points of its own for the field's response): 2.4 min on 16 vCPUs (AMD EPYC).", "pydefect, finite-size charge corrections, 13 runs: 1 to 4 s each on 4 vCPUs, summing to 28 s.", "Its runs, timed or not, include those on the perfect crystal, and the semilocal search for the defect's structures."]}}